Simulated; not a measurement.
{"material": "Pmmn Ag₃Sn(001) on P4₂/mnm IrO₂(110)", "family": "joints between two conductors", "design": {"substrate": "IrO2", "film": "Ag3Sn", "fit": 1}, "method": "One abrupt interface between two stoichiometric slabs in vacuum, at 0 K, with the film strained to the substrate. Indices are on the axes of each space group's standard setting. Each crystal was relaxed beforehand in r²SCAN+rVV10 in VASP. The learned potential PET-MAD ranked its faces and endings, and with D3 chose the arrangement, and but for magnetic metals and some other magnets set the film's thinning and inner displacements and each slab's far face, which DFT holds as they are. r²SCAN+rVV10 in our DFT code (PAW, 480 eV, dipole correction) relaxed up to 6 Å on each side of the interface, and the same atoms of each slab alone, for up to three pairs of endings. The values are those of the pair with the highest work of separation less the cost of its two cuts, which is the potential's less what the bare slabs gain in DFT.", "check_against_measurements": {"summary": "The works were compared with published values for 30 pairs. The 6 pairs of solid elements, whose values rest on estimated surface energies, were 0.27 J/m² off (root mean square), but the 24 of a metal on a carbide, nitride or boride, mostly measured as liquid drops and then raised by 28% (the median by which the solid metals' calculated surface energies exceed their liquids' measured surface tensions), were 1.3 J/m² too high on average, and their differences hardly beat predicting none (1.15 against 1.26 J/m²). The work functions of 41 faces, nearly all of elements, were 0.31 eV off, and 0.11 eV too low on average. Works between other compounds, and the distance, are unchecked. About a fifth of the library was added after this comparison: most of its magnets, ordered alloys and semimetals, every crystal of over 24 atoms, and those with Pr, Nd or a noble gas.", "properties": {"work of separation": {"bar": "missed, with an error in a change of 1.18 J/m², against a bar of 0.45 and 1.44 for predicting no change", "least_change_taken_as_resolved": "1.45 J/m²"}, "contact potential": {"bar": "missed, with an error in a change of 0.41 eV, against a bar of 0.30 and 0.82 for predicting no change", "least_change_taken_as_resolved": "0.45 eV"}}}, "warnings": ["Nothing tests how far the two crystals would react in time, or whether this interface could be grown. Other faces, endings or oxygen contents can give very different values."], "substrate": {"formula": "IrO2", "space_group": "P4_2/mnm", "lattice_lengths_A": [4.47, 4.47, 3.159], "face": "(110)", "cells_in_the_ending": 1, "outer_planes_before_relaxing": "O, Ir₂O₂ at 1.2 Å, O at 2.4 Å", "on_the_relaxed_bare_face": "each element's outermost atom lies at a depth of 0.0 Å for O and 1.2 Å for Ir", "bare_work_function_eV": 6.03}, "film": {"formula": "Ag3Sn", "space_group": "Pmmn", "lattice_lengths_A": [4.764, 6.022, 5.165], "face": "(001)", "cells_in_the_ending": 1, "outer_planes_before_relaxing": "AgSn, Ag₂ at 0.9 Å, Ag₂ at 2.6 Å", "on_the_relaxed_bare_face": "each element's outermost atom lies at a depth of 0.0 Å for Sn and 0.2 Å for Ag", "note": "The lattice lengths are the unstrained crystal's, and the bare levels the strained film's.", "bare_work_function_eV": 4.39}, "fit": "2 cells of Ag₃Sn(001) on 3 of IrO₂(110), with [010] along [1-10], in 59.9 Å² and 120 atoms; the film is strained by +5.0% and −0.5% in the plane and −3.0% along its normal", "values": {"work_of_separation_J_per_m2": 1.87, "shortest_distance_across_A": 2.19, "contact_potential_eV": -1.65}, "standard_errors": {}, "definitions": {"work_of_separation_J_per_m2": "The energy to part the interface into two relaxed slabs, with the film still strained.", "shortest_distance_across_A": "The shortest distance between an atom of the substrate and one of the film.", "contact_potential_eV": "The film's work function less the substrate's, on the bare faces that join."}, "search": ["the learned potential PET-MAD, with D3's dispersion, relaxed 32 placings, and has a work of separation of 1.77 J/m² for this one", "IrO₂ ends, before relaxing and in one cell of its face, in O, Ir₂O₂ at 1.2 Å, O at 2.4 Å", "Ag₃Sn ends, before relaxing and in one cell of its face, in AgSn, Ag₂ at 0.9 Å, Ag₂ at 2.6 Å"], "other_endings": [], "bonding": "shortest distance across 2.19 Å (Ag–O, the film's atom first); contacts within 1.17 times their covalent radii and 0.7 Å of both atoms' shortest: Ag–O 5.0 per nm² at 2.19–2.30 Å, Sn–O 3.3 per nm² at 2.24 Å, Sn–Ir 3.3 per nm² at 2.74 Å, Ag–Ir 1.7 per nm² at 2.88 Å", "structure": {"cell_A": [[0.0, 6.322, 0.0], [-9.477, 0.0, 0.0], [0.0, 0.0, 40.32]], "symbols": "O Ir Ir O O O O Ir Ir O O O O Ir Ir O O O O Ir Ir O O O O Ir Ir O O O O Ir Ir O O O O Ir Ir O O O O Ir Ir O O O O Ir Ir O O O O Ir Ir O O O O Ir Ir O O O O Ir Ir O O O Sn Ag Ag Ag Ag Ag Ag Sn Sn Ag Ag Ag Ag Ag Ag Sn Sn Ag Ag Ag Ag Ag Ag Sn Sn Ag Ag Ag Ag Ag Ag Sn Sn Ag Ag Ag Ag Ag Ag Sn Sn Ag Ag Ag Ag Ag Ag Sn", "substrate_atoms": 72, "positions_from_the_learned_potential_A": [[-6.32, 0.02, 6.88], [-6.32, 3.18, 8.11], [-4.74, 0.02, 8.03], [-4.74, 1.98, 7.99], [-4.74, 4.38, 7.99], [-6.32, 0.01, 9.28], [-6.32, 3.14, 10.03], [-6.32, 6.32, 11.22], [-4.74, 3.16, 11.23], [-4.74, 5.11, 11.22], [-4.74, 1.21, 11.22], [-6.32, 3.16, 12.45], [-6.32, 0.0, 13.19], [-6.32, 3.16, 14.39], [-4.73, 6.32, 14.42], [-4.73, 1.95, 14.43], [-4.74, 4.37, 14.39], [-6.32, 6.3, 15.63], [-6.32, 3.22, 16.32], [-6.32, 0.01, 17.69], [-4.76, 3.19, 17.54], [-4.74, 5.12, 17.72], [-4.75, 1.23, 17.6], [-6.32, 3.17, 18.76], [-3.16, 0.02, 6.88], [-3.16, 3.18, 8.11], [-1.58, 0.02, 8.03], [-1.58, 1.98, 7.99], [-1.58, 4.38, 7.99], [-3.16, 0.01, 9.28], [-3.16, 3.14, 10.03], [-3.16, 6.32, 11.22], [-1.58, 3.16, 11.23], [-1.58, 5.11, 11.22], [-1.58, 1.21, 11.22], [-3.16, 3.16, 12.45], [-3.16, 0.0, 13.19], [-3.15, 3.16, 14.41], [-1.58, 6.31, 14.42], [-1.58, 1.94, 14.42], [-1.58, 4.37, 14.38], [-3.15, 6.26, 15.62], [-3.14, 3.19, 16.36], [-3.15, 0.01, 17.75], [-1.58, 3.15, 17.62], [-1.58, 5.11, 17.8], [-1.58, 1.2, 17.66], [-3.22, 3.06, 18.87], [-0.0, 0.02, 6.88], [-0.0, 3.18, 8.11], [-7.9, 0.02, 8.03], [-7.9, 1.98, 7.99], [-7.9, 4.38, 7.99], [-0.0, 0.01, 9.28], [-0.0, 3.14, 10.03], [-9.48, 6.32, 11.22], [-7.9, 3.16, 11.23], [-7.9, 5.11, 11.22], [-7.9, 1.21, 11.22], [0.0, 3.16, 12.45], [0.0, 0.0, 13.19], [-0.01, 3.16, 14.41], [-7.9, 6.32, 14.42], [-7.9, 1.95, 14.42], [-7.9, 4.37, 14.39], [-0.0, 6.26, 15.62], [-0.02, 3.2, 16.36], [-0.01, 0.01, 17.75], [-7.88, 3.19, 17.54], [-7.9, 5.12, 17.72], [-7.89, 1.23, 17.6], [-9.42, 3.06, 18.87], [-1.6, 4.52, 33.44], [-1.59, 1.36, 33.18], [-8.7, 6.04, 32.66], [-8.7, 3.0, 32.65], [-1.59, 6.05, 30.87], [-1.59, 3.0, 30.87], [-8.7, 4.52, 30.15], [-8.7, 1.36, 30.17], [-1.6, 4.53, 28.36], [-1.6, 1.36, 28.38], [-8.7, 6.11, 27.59], [-8.7, 2.94, 27.59], [-1.6, 6.11, 25.91], [-1.6, 2.94, 25.9], [-8.7, 4.53, 25.12], [-8.7, 1.36, 25.13], [-1.6, 4.55, 23.37], [-1.6, 1.34, 23.4], [-8.67, 6.12, 22.68], [-8.66, 2.9, 22.58], [-1.59, 6.15, 20.9], [-1.59, 2.95, 21.09], [-8.71, 4.69, 20.33], [-8.8, 1.28, 20.04], [-6.33, 4.52, 33.44], [-6.33, 1.36, 33.18], [-3.96, 6.04, 32.66], [-3.96, 3.0, 32.65], [-6.33, 6.05, 30.87], [-6.33, 3.0, 30.87], [-3.97, 4.52, 30.15], [-3.96, 1.36, 30.17], [-6.33, 4.53, 28.36], [-6.33, 1.36, 28.38], [-3.96, 6.11, 27.59], [-3.96, 2.94, 27.59], [-6.33, 6.11, 25.91], [-6.33, 2.94, 25.9], [-3.96, 4.53, 25.12], [-3.97, 1.36, 25.13], [-6.33, 4.55, 23.24], [-6.33, 1.34, 23.37], [-3.99, 6.11, 22.67], [-4.0, 2.9, 22.57], [-6.32, 6.27, 20.58], [-6.33, 2.88, 20.92], [-3.95, 4.68, 20.32], [-3.84, 1.28, 20.04]], "relaxed_positions_A": [[-6.32, 0.02, 6.88], [-6.32, 3.18, 8.11], [-4.74, 0.02, 8.03], [-4.74, 1.98, 7.99], [-4.74, 4.38, 7.99], [-6.32, 0.01, 9.28], [-6.32, 3.14, 10.03], [-6.32, 6.32, 11.22], [-4.74, 3.16, 11.23], [-4.74, 5.11, 11.22], [-4.74, 1.21, 11.22], [-6.32, 3.16, 12.45], [-6.32, 0.0, 13.19], [-6.32, 3.17, 14.38], [-4.74, 6.32, 14.41], [-4.74, 1.95, 14.4], [-4.74, 4.38, 14.39], [-6.32, 6.33, 15.61], [-6.32, 3.22, 16.3], [-6.32, -0.01, 17.65], [-4.76, 3.18, 17.51], [-4.74, 5.11, 17.65], [-4.76, 1.23, 17.57], [-6.32, 3.19, 18.72], [-3.16, 0.02, 6.88], [-3.16, 3.18, 8.11], [-1.58, 0.02, 8.03], [-1.58, 1.98, 7.99], [-1.58, 4.38, 7.99], [-3.16, 0.01, 9.28], [-3.16, 3.14, 10.03], [-3.16, 6.32, 11.22], [-1.58, 3.16, 11.23], [-1.58, 5.11, 11.22], [-1.58, 1.21, 11.22], [-3.16, 3.16, 12.45], [-3.16, 0.0, 13.19], [-3.15, 3.16, 14.4], [-1.58, 6.32, 14.41], [-1.58, 1.95, 14.41], [-1.58, 4.37, 14.39], [-3.16, 6.29, 15.62], [-3.15, 3.19, 16.34], [-3.15, -0.01, 17.67], [-1.58, 3.14, 17.57], [-1.58, 5.08, 17.74], [-1.58, 1.2, 17.61], [-3.2, 3.07, 18.82], [-0.0, 0.02, 6.88], [-0.0, 3.18, 8.11], [-7.9, 0.02, 8.03], [-7.9, 1.98, 7.99], [-7.9, 4.38, 7.99], [-0.0, 0.01, 9.28], [-0.0, 3.14, 10.03], [-9.48, 6.32, 11.22], [-7.9, 3.16, 11.23], [-7.9, 5.11, 11.22], [-7.9, 1.21, 11.22], [0.0, 3.16, 12.45], [0.0, 0.0, 13.19], [-0.0, 3.16, 14.4], [-7.9, 6.32, 14.41], [-7.9, 1.95, 14.4], [-7.9, 4.38, 14.39], [-0.0, 6.29, 15.62], [-0.01, 3.18, 16.34], [-0.01, -0.01, 17.67], [-7.88, 3.18, 17.51], [-7.89, 5.11, 17.65], [-7.88, 1.23, 17.57], [-9.44, 3.07, 18.82], [-1.59, 4.45, 33.45], [-1.59, 1.28, 33.19], [-8.7, 5.97, 32.66], [-8.7, 2.92, 32.66], [-1.59, 5.97, 30.88], [-1.59, 2.92, 30.88], [-8.7, 4.45, 30.15], [-8.7, 1.28, 30.17], [-1.59, 4.45, 28.37], [-1.59, 1.29, 28.39], [-8.7, 6.03, 27.6], [-8.7, 2.87, 27.6], [-1.59, 6.03, 25.91], [-1.59, 2.87, 25.91], [-8.7, 4.45, 25.13], [-8.7, 1.29, 25.14], [-1.59, 4.51, 23.34], [-1.59, 1.32, 23.42], [-8.64, 6.06, 22.69], [-8.66, 2.84, 22.53], [-1.59, 6.2, 20.98], [-1.59, 2.91, 21.05], [-8.78, 4.71, 20.29], [-8.81, 1.28, 20.0], [-6.33, 4.45, 33.45], [-6.33, 1.28, 33.19], [-3.96, 5.97, 32.66], [-3.96, 2.92, 32.66], [-6.33, 5.97, 30.88], [-6.33, 2.92, 30.88], [-3.96, 4.45, 30.15], [-3.96, 1.28, 30.17], [-6.33, 4.45, 28.37], [-6.33, 1.29, 28.39], [-3.96, 6.03, 27.6], [-3.96, 2.87, 27.6], [-6.33, 6.03, 25.91], [-6.33, 2.87, 25.91], [-3.96, 4.45, 25.13], [-3.96, 1.29, 25.14], [-6.33, 4.51, 23.22], [-6.33, 1.31, 23.36], [-4.01, 6.06, 22.69], [-4.0, 2.84, 22.53], [-6.33, 6.24, 20.53], [-6.33, 2.94, 20.9], [-3.88, 4.71, 20.29], [-3.84, 1.28, 19.99]], "largest_force_eV_per_A": 0.056}, "run_times": ["structure search with the learned potential PET-MAD and D3 (120 atoms): 333 s on 16 vCPUs (AMD EPYC).", "r²SCAN+rVV10 relaxation of a slab in our DFT code, 3 runs (48 to 120 atoms): 58 to 543 s each on 16 vCPUs (Intel Xeon).", "r²SCAN+rVV10 single point of a slab in our DFT code, 3 runs (48 to 120 atoms): 67 to 314 s each on 16 vCPUs (Intel Xeon)."]}